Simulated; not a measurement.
{"formula": "TiMo5Si2", "space_group": "P-4m2", "property": "surface energy and work function", "of": {"face": "(1 0 0)", "terminations": ["TiMoSi, with Mo at 1.23 Å beneath it as cut", "Mo, with Mo2Si at 1.22 Å beneath it as cut"]}, "method": {"name": "r²SCAN on a slab", "program": "dft", "known_error": "In our r²SCAN tests, work functions were 0.2 eV too low on average and up to 0.7 (37 faces of 16 crystals), and five elements' mean surface energies within 21% of measurement; compounds' are untested."}, "notes": ["The surface stress is rough: in our test on one face of a metal, it went from 0.8 to 1.9 N/m with the mesh and the thickness.", "The cut breaks 21.1 Mo–Mo (2.46 to 3.00 Å), 21.1 Mo–Si (2.70 to 2.75 Å), 16.8 Ti–Mo (3.00 Å) and 4.2 Ti–Si (2.73 Å) bonds per nm², for the two new faces together.", "The slab's two sides differ, so its energy and stress are their means, and any pair of numbers is in the order of the terminations.", "The slab is bare and stoichiometric. A learned potential (PET-OMat) chose its cut and starting positions, from which r²SCAN relaxed it, with its middle held. A reconstruction may have been missed, and no other thickness was tried."], "values": {"mean_surface_energy_J_per_m2": 2.86, "work_function_eV": [4.15, 3.98], "mean_tensile_surface_stress_averaged_over_directions_N_per_m": 2.4, "outer_atoms_move_out_from_slab_middle_A": [{"Ti": -0.08, "Mo": -0.25, "Si": -0.08}, {"Mo": -0.14}]}, "structure": {"cell": {"a": 4.909, "c": 4.836}, "sites": [["Ti", "1a", 0, 0, 0], ["Mo", "1d", 0, 0, 0.5], ["Mo", "4k", 0.2506, 0.5, 0.2516], ["Si", "2g", 0, 0.5, 0.7542]], "relaxed_in": "r²SCAN", "starting_structure": "a guess, made by putting other elements into another crystal's structure, and relaxing or resizing it with learned potentials", "slab": {"atoms": 24, "thickness_A": 14.7, "surface_cell": {"a": 4.84, "b": 4.91, "gamma": 90.0}}}, "ground_state": {"method": "r²SCAN", "program": "dft", "energy_above_hull_meV_per_atom": 0, "magnetic_order": "none"}, "notes_on_the_results": {"notes": ["Another cut of this face gives 2.85 J/m², as the mean of its two sides."]}, "run_times": {"this_property": ["The learned potential PET-OMat, first guess at the structure, which DFT may not use (8 atoms): 9 s on 4 vCPUs (AMD EPYC).", "The learned potential PET-OMat, screening and relaxations of candidate slabs, 3 runs (at most 112 atoms): from 45 s (1 face) to 3.6 min (12 faces) on 16 vCPUs, summing to 5.2 min.", "r²SCAN relaxation in a fixed cell, 6 runs (cell with vacuum): from 28 s (24 atoms, 64 k-points, 5 steps) to 80 s (48 atoms, 36 k-points, 6 steps) on 16 vCPUs, summing to 4.9 min.", "r²SCAN single point, 8 runs: from 14 s (16 atoms, 896 k-points) to 2.2 min (48 atoms, 64 k-points, cell with vacuum) on 16 vCPUs, summing to 7.0 min.", "r²SCAN single point, 3 runs (8 atoms): from 42 s (1,694 k-points) to 73 s (1,848 k-points) on 4 vCPUs, summing to 3.0 min.", "Together these used 4.8 vCPU-hours.", "These runs were for 6 cuts of its faces together."]}}